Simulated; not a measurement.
{"formula": "Ge2SbTe4", "space_group": "C2/m", "property": "surface energy and work function", "of": {"face": "(2 0 -1)", "termination": "Te, with Ge at 0.47 Å beneath it as cut"}, "method": {"name": "r²SCAN+rVV10 on a slab", "program": "dft", "known_error": "In our r²SCAN tests, work functions were 0.2 eV too low on average and up to 0.7 (37 faces of 16 crystals), and five elements' mean surface energies within 21% of measurement; compounds' are untested."}, "notes": ["The surface stress is rough: in our test on one face of a metal, it went from 0.8 to 1.9 N/m with the mesh and the thickness.", "The cut breaks 6.1 Ge–Te (3.03 Å) bonds per nm², for the two new faces together.", "The slab is bare and stoichiometric. A learned potential (PET-OMat) chose its cut and starting positions, from which r²SCAN+rVV10 relaxed it. A reconstruction may have been missed, and no other thickness was tried.", "The values leave out spin–orbit coupling."], "caution": "Some of these results are doubtful; see the notes after them.", "values": {"surface_energy_J_per_m2": 0.23, "work_function_eV": 4.9, "tensile_surface_stress_averaged_over_directions_N_per_m": 0.2, "outer_atoms_move_out_from_slab_middle_A": {"Te": 0.03}}, "structure": {"cell": {"a": 16.068, "b": 4.076, "c": 7.153, "beta": 115.79}, "sites": [["Ge", "4i", 0.2544, 0, 0.282], ["Sb", "2a", 0, 0, 0], ["Te", "4i", 0.1291, 0, 0.4662], ["Te", "4i", 0.3694, 0, 0.04]], "relaxed_in": "r²SCAN+rVV10", "starting_structure": "a calculated one from the Alexandria database", "slab": {"atoms": 14, "thickness_A": 12.8, "surface_cell": {"a": 4.08, "b": 8.36, "gamma": 75.9}}}, "ground_state": {"method": "r²SCAN+rVV10", "program": "dft", "energy_above_hull_meV_per_atom": 87, "magnetic_order": "none"}, "notes_on_the_results": {"notes": ["The atoms of so soft a crystal can stay where the learned potential left them, with forces under the limit, so the outer atoms' moves are unsure."]}, "run_times": {"this_property": ["The learned potential PET-OMat, first guess at the structure, which DFT may not use (7 atoms): 11 s on 4 vCPUs (AMD EPYC).", "The learned potential PET-OMat, screening and relaxations of candidate slabs, 3 runs (at most 112 atoms): from 39 s (1 face) to 3.6 min (15 faces) on 16 vCPUs, summing to 5.2 min.", "r²SCAN+rVV10 relaxation in a fixed cell (14 atoms, 45 k-points, cell with vacuum, 6 steps): 3.5 min on 4 vCPUs (Intel Xeon Platinum 8259CL).", "r²SCAN+rVV10 relaxation in a fixed cell, 4 runs (cell with vacuum): from 44 s (28 atoms, 25 k-points, 7 steps) to 3.0 min (28 atoms, 27 k-points, 9 steps) on 16 vCPUs, summing to 5.8 min.", "r²SCAN+rVV10 single point, 2 runs: 50 s (7 atoms, 1,078 k-points) and 2.0 min (14 atoms, 98 k-points, cell with vacuum) on 4 vCPUs.", "r²SCAN+rVV10 single point, 8 runs: from 35 s to 2.3 min (both of those: 28 atoms, 56 k-points, cell with vacuum) on 16 vCPUs, summing to 8.8 min.", "r²SCAN+rVV10 single point with band energies (28 atoms, 49 k-points, bands at 20 k-points, cell with vacuum): 61 s on 16 vCPUs (AMD EPYC).", "Together these used 6.0 vCPU-hours.", "These runs were for 5 cuts of its faces together."]}}